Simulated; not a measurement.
{"formula": "AgAu2Zn2", "space_group": "P4/mbm", "property": "Mössbauer parameters", "of": {"nucleus": "197Au"}, "method": {"name": "r²SCAN", "program": "dft", "known_error": "Those of linear gold(I) were 11 to 38% too small, and those of square-planar gold(III) up to 1.9 mm/s off, most of all where the measured one is near zero."}, "notes": ["Spin–orbit coupling is left out, which can move the gradients at and beside Au. In our tests it moved some heavy elements' by next to nothing, and Bi's in Bi₂Se₃ by over half.", "The line was fitted to shifts from −1.47 to +2.45 mm/s, so one outside that range may be further off."], "structure": {"cell": {"a": 7.492, "c": 2.957}, "sites": [["Ag", "2a", 0, 0, 0], ["Au", "4g", 0.1407, 0.6407, 0], ["Zn", "4h", 0.341, 0.841, 0.5]], "relaxed_in": "r²SCAN", "starting_structure": "a calculated one from the Alexandria database"}, "values": {"sites": {"Au": {"isomer_shift_mm_per_s": null, "quadrupole_splitting_mm_per_s": 0.84, "Vzz_1e21_V_per_m2": 7.89, "asymmetry": 0.01, "Vzz_axis": "at right angles to c"}}}, "ground_state": {"method": "r²SCAN", "program": "dft", "energy_above_hull_meV_per_atom": 30, "magnetic_order": "none"}, "notes_on_the_results": {"notes": ["The parameters are for atoms at rest. Velocities are for the γ ray of 77.3 keV. The splitting has the sign of eQVzz, for the ground level's tabulated quadrupole moment Q of +547 mb (Stone, IAEA, INDC(NDS)-0833, 2021).", "At Au the isomer shift comes out as +2.58 mm/s.", "At Au, a coarser mesh of k-points changes the quadrupole splitting by 0.06 mm/s.", "By Löwdin's projections in the DFT code, Au's d orbitals hold 9.77 electrons, and dxy + dx²−y² − (dxz + dyz)/2 − dz² is −0.02, with z along the axis of Vzz. These counts move charge from anions to cations, so they compare only between sites with like neighbours, and to about 0.03 electron. A positive imbalance makes Vzz more positive, but uneven p orbitals, which aren't counted, often outweigh it.", "The isomer shift is against a source in Pt, from the density at the nucleus by a straight line that is fitted to the measured shifts of 12 sites. It misses those by nearly a fifth of their range, so the shift isn't given as a value."]}, "run_times": {"this_property": ["r²SCAN single point with electric field gradients (10 atoms, 2,304 k-points): 2.4 min on 4 vCPUs (Intel Xeon).", "r²SCAN single point with electric field gradients on a coarser k-mesh as a check (10 atoms, 1,100 k-points): 16 s on 4 vCPUs (Intel Xeon).", "r²SCAN single point (10 atoms, 550 k-points): 46 s on 4 vCPUs (Intel Xeon).", "Together these used 14 vCPU-minutes."]}}